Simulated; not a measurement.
{"formula": "CrTi(PO4)3", "space_group": "P1", "property": "band gap and magnetic moments under pressure", "method": {"name": "r²SCAN+U (U = 1 eV on Cr and 1.4 eV on Ti), from cells of slightly less and more volume with the shape and atoms relaxed, at 0 K", "program": "dft", "known_error": "In our tests of r²SCAN on nine mostly stiff crystals without moments, the gap's dE/d ln V was on average 1.0 eV from the measured one and its dE/dP 7 meV per GPa, though a soft crystal's error per GPa can be many times that, and those tests say nothing of a magnet's slopes."}, "notes": ["The remaining notes are on the crystal's structure and ground state.", "r²SCAN+U can choose the wrong magnetic order, or give one to a crystal that really has none.", "With a U, an order of the d orbitals can distort a crystal far more than it really does."], "caution": "Some of these results are doubtful; see the notes after them.", "values": {"gap_slope_with_pressure_meV_per_GPa": 63.6, "gap_slope_with_log_volume_eV": -3.69, "least_direct_gap_slope_with_log_volume_eV": -3.69, "log_moment_slope_with_log_volume": 1.99, "hydrostatic_bulk_modulus_GPa": 58.1}, "structure": {"cell": {"a": 8.417, "b": 8.418, "c": 8.579, "alpha": 60.66, "beta": 60.69, "gamma": 60.5}, "sites": [["Cr", "1a", 0, 0, 0], ["Cr", "1a", 0.4991, 0.5005, 0.5005], ["Ti", "1a", 0.2335, 0.2285, 0.3355], ["Ti", "1a", 0.7288, 0.7326, 0.8362], ["P", "1a", 0.1283, 0.8201, 0.6783], ["P", "1a", 0.3201, 0.6281, 0.1781], ["P", "1a", 0.3978, 0.1219, 0.6641], ["P", "1a", 0.6218, 0.898, 0.1644], ["P", "1a", 0.8345, 0.3846, 0.6714], ["P", "1a", 0.8854, 0.3344, 0.1713], ["O", "1a", 0.0137, 0.3742, 0.5], ["O", "1a", 0.0618, 0.2769, 0.2185], ["O", "1a", 0.0775, 0.8379, 0.8714], ["O", "1a", 0.139, 0.807, 0.1647], ["O", "1a", 0.1708, 0.9974, 0.5197], ["O", "1a", 0.2181, 0.0819, 0.8265], ["O", "1a", 0.2933, 0.4644, 0.1736], ["O", "1a", 0.3045, 0.6364, 0.6666], ["O", "1a", 0.338, 0.5761, 0.3717], ["O", "1a", 0.3884, 0.1754, 0.4716], ["O", "1a", 0.4119, 0.2944, 0.6717], ["O", "1a", 0.4501, 0.082, 0.1824], ["O", "1a", 0.4998, 0.6662, 0.0206], ["O", "1a", 0.5783, 0.7205, 0.3283], ["O", "1a", 0.5797, 0.9476, 0.684], ["O", "1a", 0.6638, 0.4216, 0.617], ["O", "1a", 0.6737, 0.8878, 0.9727], ["O", "1a", 0.6994, 0.3468, 0.3392], ["O", "1a", 0.7813, 0.5592, 0.7192], ["O", "1a", 0.7963, 0.9089, 0.1717], ["O", "1a", 0.8457, 0.1978, 0.839], ["O", "1a", 0.8763, 0.5143, 0.0002], ["O", "1a", 0.9189, 0.1655, 0.1161], ["O", "1a", 0.9626, 0.7968, 0.6734]], "relaxed_in": "r²SCAN+U (U = 1 eV on Cr and 1.4 eV on Ti)", "starting_structure": "a calculated one from the Materials Project"}, "ground_state": {"method": "r²SCAN+U", "program": "dft", "energy_above_hull_meV_per_atom": 78, "band_gap_eV": 0.24, "magnetic_order": "ferromagnetic"}, "notes_on_the_results": {"notes": ["With 1% less and more volume (steps of 0.01 in ln V), and the shape and atoms relaxed, in the same magnetic order, the pressure changes by +0.59 and −0.57 GPa, which is a bulk modulus of 58.1 GPa. Each 1% of volume changes a by 0.13%, b by 0.14% and c by 0.47%, and the angles too.", "The r²SCAN+U gap changes by +38 meV when squeezed and by −36 meV when stretched, so dE/d ln V is −3.69 eV and dE/dP is 63.6 meV per GPa.", "The gap stays direct, so the least direct gap has nearly the same slope.", "The integral of the spin density's size, which is 0.13 μB per atom, changes by −1.89% when squeezed and by +2.09% when stretched, so d ln m/d ln V is 1.99. The net moment doesn't change.", "Its elastic constants didn't settle whether the structure is mechanically stable, and these results are for it with its symmetry kept.", "The remaining notes are on the crystal's structure and ground state.", "The crystal's structure is within 0.1 Å of space group Cc.", "The crystal's relaxation began in space group R3c with 34 atoms in the primitive cell, and didn't keep that symmetry.", "In our tests on oxides of tetravalent or pentavalent Cr, so narrow a gap in r²SCAN with a U was typically a quarter of HSE06's. So it may be several times too narrow, though the only one that we could set against measurement was too wide."]}, "run_times": {"this_property": ["r²SCAN+U relaxation in a fixed cell, 9 runs (68 atoms, 60 k-points, spin-polarised): from 8.0 min (4 steps) to 23 min (12 steps) on 16 vCPUs (AMD EPYC), summing to 2.2 h.", "r²SCAN+U single point, 3 runs (34 atoms, spin-polarised): from 71 s to 96 s (both of those: 5×5×5 k-mesh) on 16 vCPUs (AMD EPYC), summing to 4.2 min.", "r²SCAN+U single point with band energies, 3 runs (34 atoms, spin-polarised): from 3.3 min (108 k-points, bands at 228 k-points) to 4.1 min (5×5×5 k-mesh, bands at 229 k-points) on 16 vCPUs (AMD EPYC), summing to 11 min.", "Together these used 40 vCPU-hours."]}}